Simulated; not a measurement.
{"formula": "RbCeTeSe", "space_group": "R3m", "property": "Bader charges", "method": {"name": "r²SCAN+rVV10, with Bader's analysis of the density", "program": "our DFT code", "known_error": "In our tests on over 100 crystals, our DFT code's and VASP's mean charges of an element differed by 0.01 e in the median, and by about 0.3 e at most, in perchlorates, where our DFT code's match a calculation with all the electrons."}, "notes": ["A Bader charge is not an oxidation state: in a salt it's usually smaller, and in an alloy it also counts how the atoms share the space.", "Our own script averages the atoms' charges, and gives any maximum of the density on a bond between two like atoms of a non-metal or metalloid to those atoms.", "The values leave out spin–orbit coupling.", "The remaining notes are on the crystal's structure and ground state.", "r²SCAN leaves the 4f electron of trivalent Ce at the Fermi level, which can make an insulator a metal. A partly filled 4f shell has several states in r²SCAN, and a calculation can end in one that is up to 0.1 eV per atom above the lowest.", "r²SCAN+rVV10 can choose the wrong magnetic order, or give one to a crystal that really has none."], "caution": "The crystal's structure or ground state is in some doubt; see the notes after the results.", "values": {"mean_charges_e": {"Rb": 0.78, "Ce": 1.77, "Te": -1.23, "Se": -1.32}, "mean_basin_volumes_Å3": {"Rb": 29.6, "Ce": 22.5, "Te": 50.3, "Se": 42.2}}, "structure": {"cell": {"a": 4.523, "c": 24.492}, "sites": [["Rb", "3a", 0, 0, 0], ["Ce", "3a", 0, 0, 0.49], ["Te", "3a", 0, 0, 0.2319], ["Se", "3a", 0, 0, 0.7616]], "relaxed_in": "r²SCAN+rVV10", "starting_structure": "a calculated one from the Open Quantum Materials Database"}, "ground_state": {"method": "r²SCAN+rVV10", "program": "our DFT code", "energy_above_hull_meV_per_atom": 11, "magnetic_order": "antiferromagnetic", "kind_of_order_is_decided_in_this_method": false}, "notes_on_the_results": {"notes": ["The remaining notes are on the crystal's structure and ground state.", "The magnetic order is undecided, since the lowest states are too close to rank with confidence.", "Beside the open 4f shell of trivalent Ce, the gap in r²SCAN+rVV10 usually opens at the 4f levels, and one of this size was typically a third of HSE06's in our tests."]}, "run_times": {"this_property": ["Our DFT code, r²SCAN+rVV10 single point with Bader charges (8 atoms, 128 k-points, spin-polarised): 36 s on 16 vCPUs (AMD EPYC)."]}}